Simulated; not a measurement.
{"series": "Responses to fields and strains: Fluorite oxides, in a cell of 32 formula units, as a (101) film at 0% strain", "what_changes": "the host", "about": "These values are gathered from the members' own records, and the series may have further members that aren't given here. A pair of members is compared in the methods that have both. The methods disagree on it if two put it in opposite orders, each by more than any stated margin, and it's otherwise too close to tell if one is within that margin. Signs are counted likewise. A percentage is null where the mean size is within the margin. Agreement between methods doesn't show that they're right.", "quantities": [{"quantity": "the polar phase's static permittivity normal to the film", "methods_and_checks": ["DFT, for one domain at 0 K, from structures that the learned potential PET-MAD proposed. Each functional has its own relaxations. Against measurements, the static permittivity of stress-free cells in r²SCAN+rVV10 had errors of −31 to +145% (8 values) in HfO2 and its alloys and −11 to +27% (6 values) in ZrO2 and its alloys."], "members": [{"member": "Hf0.5Zr0.5O2", "r²SCAN+rVV10": 22.0, "r²SCAN": 22.6, "PBEsol": 23.0, "LDA": 21.7}, {"member": "HfO2", "r²SCAN+rVV10": 20.0, "r²SCAN": 20.6, "PBEsol": 21.1, "LDA": 19.9}, {"member": "ZrO2", "r²SCAN+rVV10": 24.1, "r²SCAN": 24.8, "PBEsol": 25.1, "LDA": 23.5}], "agreement": {"margin": 0.2, "all methods": {"on_each_member's_sign": {"agree": 3, "disagree": 0}, "on_each_pair's_order": {"agree": 3, "disagree": 0}}, "r²SCAN against r²SCAN+rVV10": {"on_each_member's_sign": {"agree": 3, "disagree": 0}, "on_each_pair's_order": {"agree": 3, "disagree": 0}, "mean_difference": 0.633, "mean_absolute_difference_as_percent_of_the_mean_size": 2.9, "mean_absolute_difference_in_changes_between_members_as_percent_of_their_mean_size": 2.4}, "PBEsol against r²SCAN+rVV10": {"on_each_member's_sign": {"agree": 3, "disagree": 0}, "on_each_pair's_order": {"agree": 3, "disagree": 0}, "mean_difference": 1.03, "mean_absolute_difference_as_percent_of_the_mean_size": 4.7, "mean_absolute_difference_in_changes_between_members_as_percent_of_their_mean_size": 2.4}, "LDA against r²SCAN+rVV10": {"on_each_member's_sign": {"agree": 3, "disagree": 0}, "on_each_pair's_order": {"agree": 3, "disagree": 0}, "mean_difference": -0.333, "mean_absolute_difference_as_percent_of_the_mean_size": 1.5, "mean_absolute_difference_in_changes_between_members_as_percent_of_their_mean_size": 12.2}}}, {"quantity": "the polar phase's e33, in C/m²", "methods_and_checks": ["DFT, for one domain at 0 K, from structures that the learned potential PET-MAD proposed. Each functional has its own relaxations. Signs are for an axis along the polarisation, as counted from the fluorite structure. This quantity wasn't checked against measurements in HfO2 or ZrO2."], "members": [{"member": "Hf0.5Zr0.5O2", "r²SCAN+rVV10": -1.52, "r²SCAN": -1.38, "PBEsol": -1.44, "LDA": -1.62}, {"member": "HfO2", "r²SCAN+rVV10": -1.4, "r²SCAN": -1.27, "PBEsol": -1.34, "LDA": -1.47}, {"member": "ZrO2", "r²SCAN+rVV10": -1.66, "r²SCAN": -1.49, "PBEsol": -1.56, "LDA": -1.78}], "agreement": {"margin": 0.015, "all methods": {"on_each_member's_sign": {"agree": 3, "disagree": 0}, "on_each_pair's_order": {"agree": 3, "disagree": 0}}, "r²SCAN against r²SCAN+rVV10": {"on_each_member's_sign": {"agree": 3, "disagree": 0}, "on_each_pair's_order": {"agree": 3, "disagree": 0}, "mean_difference": 0.147, "mean_absolute_difference_as_percent_of_the_mean_size": 9.6, "mean_absolute_difference_in_changes_between_members_as_percent_of_their_mean_size": 15.4}, "PBEsol against r²SCAN+rVV10": {"on_each_member's_sign": {"agree": 3, "disagree": 0}, "on_each_pair's_order": {"agree": 3, "disagree": 0}, "mean_difference": 0.08, "mean_absolute_difference_as_percent_of_the_mean_size": 5.2, "mean_absolute_difference_in_changes_between_members_as_percent_of_their_mean_size": 15.4}, "LDA against r²SCAN+rVV10": {"on_each_member's_sign": {"agree": 3, "disagree": 0}, "on_each_pair's_order": {"agree": 3, "disagree": 0}, "mean_difference": -0.0967, "mean_absolute_difference_as_percent_of_the_mean_size": 6.3, "mean_absolute_difference_in_changes_between_members_as_percent_of_their_mean_size": 19.2}}}, {"quantity": "the polar phase's d33 with its plane clamped, in pm/V", "methods_and_checks": ["DFT, for one domain at 0 K, from structures that the learned potential PET-MAD proposed. Each functional has its own relaxations. Signs are for an axis along the polarisation, as counted from the fluorite structure. This quantity wasn't checked against measurements in HfO2 or ZrO2."], "members": [{"member": "Hf0.5Zr0.5O2", "r²SCAN+rVV10": -3.71, "r²SCAN": -4.11, "PBEsol": -3.72, "LDA": -3.18}, {"member": "HfO2", "r²SCAN+rVV10": -3.34, "r²SCAN": -3.73, "PBEsol": -3.4, "LDA": -2.92}, {"member": "ZrO2", "r²SCAN+rVV10": -4.14, "r²SCAN": -4.54, "PBEsol": -4.04, "LDA": -3.49}], "agreement": {"margin": 0.05, "all methods": {"on_each_member's_sign": {"agree": 3, "disagree": 0}, "on_each_pair's_order": {"agree": 3, "disagree": 0}}, "r²SCAN against r²SCAN+rVV10": {"on_each_member's_sign": {"agree": 3, "disagree": 0}, "on_each_pair's_order": {"agree": 3, "disagree": 0}, "mean_difference": -0.397, "mean_absolute_difference_as_percent_of_the_mean_size": 10.6, "mean_absolute_difference_in_changes_between_members_as_percent_of_their_mean_size": 1.3}, "PBEsol against r²SCAN+rVV10": {"on_each_member's_sign": {"agree": 3, "disagree": 0}, "on_each_pair's_order": {"agree": 3, "disagree": 0}, "mean_difference": 0.01, "mean_absolute_difference_as_percent_of_the_mean_size": 1.5, "mean_absolute_difference_in_changes_between_members_as_percent_of_their_mean_size": 20.0}, "LDA against r²SCAN+rVV10": {"on_each_member's_sign": {"agree": 3, "disagree": 0}, "on_each_pair's_order": {"agree": 3, "disagree": 0}, "mean_difference": 0.533, "mean_absolute_difference_as_percent_of_the_mean_size": 14.3, "mean_absolute_difference_in_changes_between_members_as_percent_of_their_mean_size": 28.7}}}, {"quantity": "the tetragonal phase's static permittivity normal to the film, with its fourfold axis at about 45° to the film's normal", "methods_and_checks": ["DFT, for one domain at 0 K, from structures that the learned potential PET-MAD proposed. Each functional has its own relaxations. Against measurements, the static permittivity of stress-free cells in r²SCAN+rVV10 had errors of −31 to +145% (8 values) in HfO2 and its alloys and −11 to +27% (6 values) in ZrO2 and its alloys."], "members": [{"member": "Hf0.5Zr0.5O2", "r²SCAN+rVV10": 48.4, "r²SCAN": 59.8, "PBEsol": 51.0, "LDA": 38.7}, {"member": "HfO2", "r²SCAN+rVV10": 61.1, "r²SCAN": 86.9, "PBEsol": 65.4, "LDA": 45.5}, {"member": "ZrO2", "r²SCAN+rVV10": 40.6, "r²SCAN": 46.4, "PBEsol": 43.0, "LDA": 34.8}], "agreement": {"margin": 0.5, "all methods": {"on_each_member's_sign": {"agree": 3, "disagree": 0}, "on_each_pair's_order": {"agree": 3, "disagree": 0}}, "r²SCAN against r²SCAN+rVV10": {"on_each_member's_sign": {"agree": 3, "disagree": 0}, "on_each_pair's_order": {"agree": 3, "disagree": 0}, "mean_difference": 14.3, "mean_absolute_difference_as_percent_of_the_mean_size": 28.6, "mean_absolute_difference_in_changes_between_members_as_percent_of_their_mean_size": 97.6}, "PBEsol against r²SCAN+rVV10": {"on_each_member's_sign": {"agree": 3, "disagree": 0}, "on_each_pair's_order": {"agree": 3, "disagree": 0}, "mean_difference": 3.1, "mean_absolute_difference_as_percent_of_the_mean_size": 6.2, "mean_absolute_difference_in_changes_between_members_as_percent_of_their_mean_size": 9.3}, "LDA against r²SCAN+rVV10": {"on_each_member's_sign": {"agree": 3, "disagree": 0}, "on_each_pair's_order": {"agree": 3, "disagree": 0}, "mean_difference": -10.4, "mean_absolute_difference_as_percent_of_the_mean_size": 20.7, "mean_absolute_difference_in_changes_between_members_as_percent_of_their_mean_size": 47.8}}}]}